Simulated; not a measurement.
{"material": "amorphous C₇₄H₂₆ at 2.630 g/cm³", "family": "covalent amorphous films", "design": {"base": "C", "second": "H", "second_percent": 26, "third": null, "third_percent": 0, "fourth": null, "fourth_percent": 0, "packing": 91}, "nominal_atomic_percent": {"C": 74.0, "H": 26.0}, "method": "One cell of this glass, which learned potentials quenched from the melt and DFT then relaxed. One cell's values scatter about the glass's. Springs hindered gas molecules from forming while it was hot, and where there is Si they also hinder any O from bonding to C or H. The density is an input. So fast a quench leaves far more dangling bonds than a real film has, and the composition may really crystallise or unmix. VASP then calculated the cells in r²SCAN+rVV10 at one k-point, without spin. A cell counts as relaxed if no force is over 0.15 eV/Å. A learned potential proposes how the ions follow a strain or a field, and directions in which it slides are pinned. That can leave one cell's modulus a fifth too high. The moduli are Voigt's averages, an upper bound. Neighbours are counted within 0.4 Å of the sum of their covalent radii but not across four-membered rings, and their means are over the atoms other than hydrogen. The mean bond length averages each kind of bond's median, and leaves out bonds to hydrogen. The formation energy is from the elements' crystals and molecules, whose runs had their own cutoff and k-meshes, with no correction. The electrons' responses are plain r²SCAN's. The spectrum is of independent electrons on a finer mesh, with the empty bands raised by HSE06's shift. The index is at 633 nm, from ε∞ in a finite field, with that spectrum's dispersion. A defect's absorption can pull a cell's index below √ε∞.", "check_against_measurements": {"summary": "Against measurements on deposited films, at their measured densities, this method's mean error, and its root-mean-square error in a change, were: Young's modulus 15% high and 31% (9 cases, and 4 with no value); index 31% high and 76% (10 cases, and 7 with no value); dielectric constant κ 4% low and 23% (13 cases, and 1 with no value). Over amorphous materials of all sorts, they were 1% high and 2% for 50 bond lengths, and 1% high and 13% for 53 coordination numbers. The index did no better than predicting no change. No formation energy or thermal conductivity was compared.", "properties": {"Young's modulus": {"bar": "missed, with an error in a change of 31%, against a bar of 22% and 143% for predicting no change", "least_change_taken_as_resolved": "37%"}, "dielectric constant κ": {"bar": "missed, with an error in a change of 23%, against a bar of 15% and 40% for predicting no change", "least_change_taken_as_resolved": "27%"}, "mean bond length": {"bar": "missed, with an error in a change of 2.7% among films, against a bar of 2% and 22% for predicting no change", "least_change_taken_as_resolved": "4%"}, "mean coordination number": {"bar": "missed, with an error in a change of 13% (15% among films), against a bar of 10% and 69% for predicting no change", "least_change_taken_as_resolved": "17%"}}, "failed": {"refractive index": "an error in a change of 76%, against a bar of 3.5% and 18% for predicting no change"}}, "atoms_in_the_cell": {"C": 91, "H": 32}, "density_g_per_cm3": 2.63, "youngs_modulus_gpa": 467.907, "mean_coordination": 3.604, "mean_bond_length_angstrom": 1.506, "formation_energy_ev_per_atom": 0.365, "pressure_gpa": 16.499, "bulk_modulus_gpa": 274.544, "shear_modulus_gpa": 192.404, "hse06_gap_between_levels_at_gamma_ev": 1.383, "failures": ["It gave no response to a field. Its Born charges missed their sum rule by over 0.1 e an atom, as a stalled run's can, and it is left out."], "structure_from_the_learned_potential": {"cubic_cell_side_angstrom": 8.923, "positions_angstrom": {"C": [[6.575, 1.404, 3.971], [0.333, 5.508, 8.648], [3.109, 2.966, 4.652], [7.483, 1.431, 8.0], [2.545, 6.929, 5.386], [3.428, 5.415, 8.816], [3.14, 5.756, 1.331], [0.431, 2.174, 2.225], [3.65, 2.169, 5.752], [3.108, 8.494, 1.509], [4.059, 2.645, 6.948], [6.254, 8.922, 3.78], [7.676, 3.023, 5.151], [1.881, 1.961, 8.569], [7.245, 8.607, 2.619], [1.488, 3.037, 7.761], [2.054, 0.045, 2.491], [1.771, 8.677, 7.583], [4.479, 8.756, 1.994], [8.849, 1.395, 7.326], [4.819, 0.481, 7.686], [7.933, 4.151, 2.047], [5.368, 8.489, 8.713], [6.077, 2.339, 2.995], [2.087, 2.256, 3.882], [0.195, 0.195, 0.559], [8.865, 0.843, 4.262], [7.183, 7.11, 2.219], [0.186, 7.407, 4.792], [4.422, 5.677, 2.185], [5.307, 7.84, 5.822], [8.499, 6.442, 2.642], [3.455, 6.281, 6.457], [3.788, 0.455, 4.16], [5.998, 4.222, 6.596], [8.58, 5.034, 5.778], [3.213, 1.934, 0.1], [4.842, 5.249, 4.821], [2.682, 6.029, 7.75], [5.718, 4.219, 4.271], [0.648, 0.643, 1.982], [6.625, 8.196, 5.135], [4.831, 3.598, 0.716], [4.038, 0.874, 5.477], [2.69, 6.488, 3.962], [6.787, 2.11, 1.716], [1.133, 4.46, 3.156], [0.398, 2.775, 7.001], [2.08, 5.085, 3.979], [0.41, 7.446, 3.319], [4.779, 8.917, 3.363], [6.874, 8.007, 8.662], [4.763, 0.132, 6.362], [0.974, 0.808, 8.301], [3.713, 2.686, 1.205], [7.783, 1.658, 4.612], [4.494, 4.047, 7.058], [6.297, 3.108, 0.641], [8.132, 2.777, 1.964], [7.694, 7.171, 5.149], [5.441, 3.519, 3.079], [7.241, 2.867, 8.447], [6.93, 6.88, 0.752], [2.438, 7.083, 1.535], [7.362, 5.951, 5.595], [4.202, 6.129, 3.657], [1.33, 1.143, 4.621], [1.883, 7.419, 2.93], [0.93, 7.5, 7.109], [8.853, 5.106, 2.557], [5.433, 0.128, 1.119], [1.263, 3.007, 2.984], [2.621, 4.281, 5.127], [7.745, 5.271, 8.132], [5.075, 6.651, 6.66], [5.235, 4.421, 1.934], [6.915, 5.59, 0.378], [6.689, 4.481, 1.325], [7.607, 0.354, 0.204], [1.335, 6.245, 7.816], [8.696, 8.86, 3.05], [6.793, 0.625, 1.434], [7.27, 3.981, 7.436], [8.348, 3.654, 6.334], [3.773, 4.899, 5.866], [5.917, 5.62, 5.967], [2.456, 0.805, 3.66], [6.224, 3.371, 5.371], [1.244, 7.319, 5.689], [4.188, 1.672, 7.978], [4.334, 4.471, 8.5]], "H": [[8.018, 3.591, 4.285], [8.195, 3.053, 0.037], [0.392, 5.544, 6.381], [4.121, 2.032, 1.975], [5.677, 2.438, 5.439], [2.058, 3.939, 7.75], [2.27, 0.206, 6.741], [0.158, 6.137, 0.588], [1.586, 1.157, 5.658], [1.787, 4.085, 5.796], [2.58, 8.294, 8.18], [8.799, 7.701, 7.226], [0.754, 4.598, 0.134], [4.714, 7.624, 8.783], [5.0, 6.476, 1.735], [4.642, 7.637, 5.008], [8.773, 0.747, 6.461], [7.048, 0.076, 5.731], [0.355, 8.046, 0.549], [2.93, 3.268, 1.678], [5.295, 6.675, 7.702], [6.591, 4.824, 3.946], [3.04, 0.085, 0.558], [3.913, 3.126, 3.916], [7.598, 6.08, 7.44], [0.124, 4.964, 4.819], [6.401, 6.637, 2.81], [6.72, 1.133, 7.291], [7.156, 7.691, 7.668], [1.653, 7.147, 0.805], [4.721, 7.075, 3.649], [2.417, 5.019, 1.673]]}}, "structure_relaxed_by_dft": {"cubic_cell_side_angstrom": 8.923, "positions_angstrom": {"C": [[6.663, 1.393, 3.952], [0.321, 5.604, 8.671], [3.078, 2.953, 4.686], [7.501, 1.425, 7.961], [2.507, 6.921, 5.383], [3.422, 5.413, 8.808], [3.129, 5.739, 1.322], [0.429, 2.145, 2.254], [3.675, 2.168, 5.767], [3.117, 8.46, 1.507], [4.055, 2.63, 6.978], [6.274, 8.919, 3.747], [7.745, 2.992, 5.138], [1.858, 1.974, 8.66], [7.248, 8.584, 2.577], [1.38, 3.137, 8.026], [2.062, 0.021, 2.496], [1.81, 8.693, 7.607], [4.49, 8.741, 1.983], [8.893, 1.434, 7.32], [4.802, 0.443, 7.666], [7.933, 4.121, 2.045], [5.345, 8.451, 8.691], [6.103, 2.335, 2.974], [2.04, 2.197, 3.958], [0.208, 0.206, 0.541], [8.913, 0.493, 4.393], [7.173, 7.08, 2.192], [0.126, 7.722, 4.789], [4.409, 5.659, 2.182], [5.291, 7.838, 5.78], [8.483, 6.398, 2.652], [3.461, 6.282, 6.455], [3.817, 0.473, 4.14], [6.014, 4.222, 6.576], [8.585, 5.076, 5.756], [3.207, 1.941, 0.114], [4.84, 5.223, 4.818], [2.682, 6.029, 7.74], [5.71, 4.181, 4.26], [0.652, 0.63, 1.98], [6.592, 8.197, 5.113], [4.843, 3.637, 0.698], [4.048, 0.875, 5.464], [2.662, 6.458, 3.955], [6.778, 2.09, 1.687], [1.121, 4.412, 3.185], [0.444, 2.841, 7.077], [2.066, 5.052, 3.998], [0.385, 7.422, 3.274], [4.803, 0.018, 3.342], [6.868, 7.993, 8.633], [4.772, 0.129, 6.33], [1.0, 0.825, 8.284], [3.666, 2.813, 1.137], [7.821, 1.567, 4.635], [4.488, 4.042, 7.067], [6.296, 3.103, 0.621], [8.128, 2.758, 1.962], [7.667, 7.211, 5.143], [5.443, 3.488, 3.058], [7.233, 2.853, 8.416], [6.909, 6.863, 0.732], [2.437, 7.063, 1.529], [7.366, 5.976, 5.554], [4.19, 6.103, 3.659], [1.376, 1.033, 4.653], [1.865, 7.39, 2.919], [0.957, 7.543, 7.106], [8.852, 5.068, 2.57], [5.421, 0.122, 1.089], [1.209, 2.951, 3.06], [2.597, 4.266, 5.168], [7.751, 5.276, 8.117], [5.056, 6.656, 6.625], [5.246, 4.424, 1.925], [6.916, 5.574, 0.362], [6.705, 4.467, 1.314], [7.61, 0.344, 0.169], [1.344, 6.276, 7.812], [8.707, 8.817, 2.974], [6.79, 0.606, 1.4], [7.292, 3.982, 7.414], [8.384, 3.682, 6.331], [3.762, 4.884, 5.88], [5.906, 5.62, 5.927], [2.478, 0.784, 3.66], [6.259, 3.349, 5.362], [1.265, 7.373, 5.684], [4.19, 1.618, 8.0], [4.353, 4.5, 8.491]], "H": [[8.08, 3.554, 4.27], [8.177, 3.039, 0.011], [0.368, 5.603, 6.371], [3.976, 2.174, 1.974], [5.722, 2.42, 5.463], [1.942, 4.044, 8.063], [2.379, 0.197, 6.797], [0.072, 6.317, 0.523], [1.666, 0.983, 5.68], [1.773, 4.103, 5.864], [2.562, 8.265, 8.245], [8.824, 7.753, 7.233], [0.73, 4.768, 0.301], [4.703, 7.573, 8.786], [4.974, 6.472, 1.727], [4.616, 7.649, 4.978], [8.827, 0.835, 6.426], [7.002, 0.088, 5.713], [0.382, 8.056, 0.529], [2.873, 3.436, 1.535], [5.29, 6.687, 7.665], [6.573, 4.793, 3.907], [3.058, 0.049, 0.561], [3.832, 3.134, 3.914], [7.588, 6.084, 7.428], [0.141, 5.019, 4.799], [6.382, 6.615, 2.792], [6.771, 1.111, 7.223], [7.13, 7.673, 7.631], [1.66, 7.128, 0.788], [4.701, 7.052, 3.66], [2.393, 5.016, 1.663]]}}, "run_times": ["melt and quenches on learned NEPs in LAMMPS, and an anneal on PET-MAD-S 1.6, 6 runs (123 atoms): 8,880 to 9,351 s each on 4 vCPUs (AMD EPYC).", "r²SCAN+rVV10 relaxation in VASP, 6 runs (123 atoms): 275 to 713 s each on 16 vCPUs (AMD EPYC, Intel Xeon).", "r²SCAN response to a field in VASP, 2 runs (123 atoms): 958 to 2,808 s each on 16 vCPUs (AMD EPYC).", "a step, with no result: 4,890 s on 16 vCPUs (AMD EPYC).", "r²SCAN+rVV10 elastic constants in VASP, 6 runs (123 atoms): 477 to 935 s each on 16 vCPUs (AMD EPYC, Intel Xeon).", "HSE06 levels in VASP, 4 runs (123 atoms): 52 to 345 s each on 16 vCPUs (AMD EPYC, Intel Xeon).", "r²SCAN optical spectrum in VASP, 4 runs (123 atoms): 193 to 687 s each on 16 vCPUs (AMD EPYC, Intel Xeon).", "r²SCAN response to a field in VASP, with no result, 2 runs: 38 to 2,410 s each on 16 vCPUs (AMD EPYC).", "r²SCAN+rVV10 force constants in VASP (123 atoms): 808 s on 16 vCPUs (AMD EPYC)."]}